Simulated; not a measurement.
{"title": "Selective deposition: Mo(PhEt)₂ [bis(ethylbenzene)molybdenum] on a layer of the inhibitor SiMe₃(NMe₂) [(dimethylamino)trimethylsilane] on amorphous SiO₂ with 4.1 OH per nm²", "layer": {"each_molecule_binds_by": "SiMe₃(NMe₂) + H* → SiC₃H₉* + C₂H₇N", "molecules_in_the_full_cell": 4, "molecules_per_nm2": 2.8, "note": "The layer is taken as given here, whether or not it would form and last at a process's temperature."}, "notation": "A star marks what is bound to the surface, and an inhibitor's group is written as its formula in square brackets.", "series": [{"series": "Selective deposition: Mo(PhEt)₂ [bis(ethylbenzene)molybdenum] on a layer of SiMe₃(NMe₂) [(dimethylamino)trimethylsilane] on each surface", "what_changes": "the surface"}, {"series": "Selective deposition: each precursor on a layer of SiMe₃(NMe₂) [(dimethylamino)trimethylsilane] on amorphous SiO₂ with 4.1 OH per nm²", "what_changes": "the precursor"}, {"series": "Selective deposition: Mo(PhEt)₂ [bis(ethylbenzene)molybdenum] on a layer of each inhibitor on amorphous SiO₂ with 4.1 OH per nm²", "what_changes": "the inhibitor"}], "method": {"slab": "The slab was cut from a glass that the learned potential PET-MAD-S 1.6 quenched from the melt, and that r²SCAN+rVV10 relaxed to zero stress. Its lower part is held, and the cut bonds there are capped with H or OH. That potential chose which silanols to condense, and annealed the top, and r²SCAN+rVV10 then chose among several forms. Learned potentials proposed the layer's packing. For this record DFT relaxed all but the 34 held atoms of the slab's 149 (Si₃₃C₁₂H₄₄O₆₀), in a periodic cell of 12.05 by 12.04 Å at 91° (1.45 nm²) that is 32.5 Å high. Those atoms and that height are the full layer's.", "dft": "Plane-wave PAW DFT, with a cutoff of 540 eV (around which the plane waves fade out), the Γ point alone, Gaussian smearing of 0.01 eV and a dipole correction. Each gas is one molecule in a box, at the same cutoff. Structures were converged on r²SCAN+rVV10's own forces, to 0.05 eV/Å, or at worst 0.1, unless a doubt says otherwise, by our optimiser, in which a learned potential only chooses the next point. Each energy is then a single point with a search for lower electronic states, magnetic ones included. The values in HSE06-D3(BJ), optB88-vdW, rev-vdW-DF2 and ωB97M-V are such single points on r²SCAN+rVV10's structures, and not those methods' own minima or saddles.", "search": "The structures were proposed by the potential PET-MAD (PET-MAD-S 1.6, learned from r²SCAN without spin), with D3(BJ) added. For binding, the whole precursor was dropped on the layer from up to 30 starts, and the lowest were briefly annealed with the layer. A reaction's own start counts as bound too, unless the potential's way in to it has a hump that would hinder it. A lower start behind such a hump is noted, or listed as a reaction if it binds by over 1.8 eV. Each search's energies count from the lowest, in DFT, of a few forms of the layer alone, among them any lower one that it had itself made. These reactions were searched, unless a note says otherwise: the sort that is fastest on the clean face and up to two others, at the roomiest places that the layer leaves, and the likeliest of a few sorts of attack on the inhibitor. For each, the precursor was lowered into the layer from up to 30 starts, held with its bonds half made, and annealed. The lowest structures were climbed to saddles, or scanned along those bonds. Where the top was low, the precursor was also drawn back out by stages, to look for a higher point on its way in. DFT then converged the best path's top and its products, but didn't follow the path between them. A saddle has a negative curvature in DFT along the reacting bonds, and may have soft unstable motions besides. Where none was reached, the top is a structure that springs held, without the springs' energy, which can lie above or below the true saddle. Where the way in has a top too, the values are for the one whose free energy at 500 K is estimated to be higher, and each rate takes whichever is higher by its own method and temperature. A second learned potential also annealed some of the best structures, and its structure is used where DFT found that clearly lower. A lower pose or path, or another reaction altogether, may exist.", "warnings": "The optimiser's points go through the program's interface for dynamics, which can warn of a trajectory's energy whenever the search jumps to an unrelated structure. A real change of electronic state at a given structure shows against its single point, and is then listed as a doubt.", "states": "All of these are r²SCAN+rVV10's, unless a key names another method. An atom's number is its place in the cell, and a bonded neighbour is any atom within about 1.3 times the sum of the covalent radii, which at a saddle can be a mere contact. Energies count from the surface before the step, with any arriving gas far away. Atoms' moments are Hirshfeld's. A slab's gap and edges are those of the whole thin slab at its k-points, surface states and underside included, so they aren't the material's own. The dipole is the whole cell's, and is positive where its positive end is on top. The room above a site is the mean distance to the inhibitors' nearest heavy atom from points 1.5, 3 and 4.5 Å above it, each counted up to 6 Å. Positions are those of the precursor and the atoms that hold it, with the vacuum along +z.", "rates": "Rates are by transition-state theory, from each named method's energies on r²SCAN+rVV10's structures, with a value for each temperature. The spread is the range of the methods' logarithms. rev-vdW-DF2 and optB88-vdW are close kin, so their agreement shows little. Gases are ideal, with their translation, rigid rotation, symmetry number and spin. Estimated vibrations come from a rule of ours, which turns a gas's rigid motions into soft vibrations and is fitted to calculated ones, so their prefactors are only typical ones. On 919 calculated states, most of them outside that fit, it misses the free energy's thermal part by 12% on average (about 13-fold in a rate at 280 °C), and by far more with bulky ligands, so it's shifted to match a like calculated state where there is one. For a bulky precursor that is bonded or reacting on an insulator's layer, that shift instead comes from fits of ours to how tightly its structure is held, made on about 4,000 calculated states. With each face left out in turn, they miss those states' thermal part by 5% on average (about threefold in a rate at 250 °C). They're less sure in the most crowded states, and at a top that is no saddle. Every site is taken to cover 0.2 nm², to match the calculated one, to ignore its neighbours and to trap each molecule that strikes it while it's empty. Desorption follows from that by detailed balance. “At once” marks a constant over kT/h, about 10¹³ s⁻¹, where this theory fails and no spread is given. A reaction's rate is how fast an unreacted site is converted for good, if that were its only reaction. A product can fall back until its by-product leaves, or until a further step uses it up, which is assumed to take a second. Only the time that a site spends unreacted is counted, so a rate can exceed that step's. The rate includes the wait for a molecule, so it can't exceed the collisions, and methods that all reach that limit may still differ on the barrier. Tunnelling, other conformers and a weakly bound molecule's free gliding are left out, so the spread isn't the whole error. These are single steps on an ideal face, and not rates of growth."}, "known_errors": ["This method's transition states missed our check against measurements: r²SCAN+rVV10 put 18 of 19, mostly of small molecules on silicon and metals, lower against the gas than experiments do, and was off by 0.38 eV on average (76% of their mean size, or 3.7 decades in a rate at 250 °C), and rev-vdW-DF2 by 0.30 eV (59%). A second check judged r²SCAN+rVV10's mean errors by pass marks that we fixed beforehand. Its measurements are mostly of small molecules, and its desorptions mostly of weakly bound ones, near 200 K. The 55 free-energy barriers to desorption from metals were 22% off, mostly too high, which passes, but is no better than guessing one value for all (rev-vdW-DF2 was 30% off, mostly too low, and misses). Without Au and Ag r²SCAN+rVV10's error is 32%, which would miss. The 31 on bare oxides and graphite were 18% off, which passes (rev-vdW-DF2 was 29% off, and misses). The 20 prefactors of desorption were 1.5 decades off, mostly too high, which only just passes, but is no better than guessing one value for all. The 16 free-energy barriers to a first reaction on metals were 26% off, mostly too low, which misses (rev-vdW-DF2 was 26% off, mostly too low, and misses). The 14 free-energy barriers to a layer's decomposition on metals were 51% off, mostly too high, which misses, and is no better than guessing one value for all (rev-vdW-DF2 was 50% off, and misses). The worst was four times too high, in a perfect layer that left its fragments no free site, and 3 more layers gave no value. The 10 chances that a precursor reacts at a collision were 4.2 decades off, too high in 8, which misses, and is no better than guessing one value for all (rev-vdW-DF2 was 4.0 decades off, too high in 8, and misses). About half of those references are our estimates from the dose that saturates a face, whereas the calculation is for its best site. The 12 chances that H₂ or CH₄ reacts at a collision with a metal were 1.6 decades off, too high in 12, which passes (rev-vdW-DF2 was 1.0 decades off, too high in 10, and passes). The 43 full layers' densities were 27% off, which misses. On metals the outcome was right for 42 of 43 molecules that react on heating, and 18 of 27 that leave whole, which misses. Another 5 of its slowest cases hadn't ended. No rate was checked for a precursor of Mo, Ru or Hf, on a native oxide, or for any precursor on a layer.", "The layer is one packing in a small periodic cell, on an ideal slab, and a missing molecule repeats in every cell. A real layer has a range of gaps, and boundaries and dirt, and can spread aside to make room. A co-reactant can also change it, as by hydrolysing a silane's remaining ligands. So these numbers don't say whether a real film grows. No barrier in a layer has been checked against a measurement.", "Forty cases on layers were searched again, from another seed and with twice the effort. In r²SCAN+rVV10, 76 bound states moved by 0.06 eV on average (5% of the binding), and three were lower by 0.2 to 0.9 eV. 126 reactions' tops moved by 0.15 eV (13% of their mean distance from the gas's level): 12 were lower by 0.2 to 1.3 eV, and 14 higher by 0.2 to 1.0. So the fastest rate at 250 °C moved over a hundredfold on 17 of 75 faces. Both searches share their potentials and their rules for sites, and can miss the same path.", "Outside the rates, energies are electronic ones, extrapolated to no smearing, with no zero-point, thermal or entropy terms and no spin–orbit coupling. They hold for this slab and coverage, and the slab's size wasn't varied for this case.", "These are calculated steps on ideal slabs, and no forecast of whether or where a film grows, even where the methods agree. A rule that we built on such steps called 22 of 50 published cases of selective deposition rightly (44%), where always saying “no selectivity” gets 25.", "The SiO₂ slab isn't in its lowest form. The values here count from the slab as it was prepared, unless they say otherwise."], "doubts": ["This is one patch of 1.5 nm² of one glass, whose sites differ from each other and from other patches'. It has strained small rings, and hollows about 5 Å deep."], "on_the_full_layer": {"the_layer_alone": {"room_above_the_roomiest_site_Å": 3.2, "gap_eV": {"r²SCAN+rVV10": 5.7, "HSE06-D3(BJ)": 6.59}, "band_edges_from_the_vacuum_eV": {"r²SCAN+rVV10": {"highest_filled": -6.93, "lowest_empty": -1.22}, "HSE06-D3(BJ)": {"highest_filled": -7.57, "lowest_empty": -0.97}}, "dipole_e_Å": 0.06}, "binding": {"value": {"quantity": "adsorption energy of the whole precursor, which is negative where it binds", "eV": {"r²SCAN+rVV10": -0.72, "HSE06-D3(BJ)": -0.76, "optB88-vdW": -0.97, "rev-vdW-DF2": -0.61}, "agreement": "The slab's 4 methods with dispersion agree on the sign, and span 0.36 eV, or 50% of r²SCAN+rVV10's value."}, "held_by": "no bond or hydrogen bond, going by distances", "shortest_distances_Å": {"its H to the face's O": 2.5}, "height_of_its_Mo_above_the_undisturbed_layer's_highest_heavy_atom_Å": 1.8, "bader_charge_of_the_bound_molecule_e": 0.01}, "reactions": [{"sort": "addition of the face's O–H to its PhEt ligand and its Mo", "equation": "O–H* + Mo(PhEt)₂ → O–Mo(PhEt)(PhEt·H)*", "outcome": "DFT converged a saddle. On the way in between the inhibitors, the potential found no hump that lay above both its own top of the reaction and a level 1.1 eV under the gas.", "doubts": ["Some of these results are doubtful; see the notes after them."], "values": [{"quantity": "energy of the saddle, from the layer and the gas apart", "eV": {"r²SCAN+rVV10": 2.84, "HSE06-D3(BJ)": 3.09, "optB88-vdW": 2.54, "rev-vdW-DF2": 3.02}, "agreement": "The slab's 4 methods with dispersion agree on the sign, and span 0.55 eV, or 19% of r²SCAN+rVV10's value."}, {"quantity": "barrier, from the bound precursor to the saddle", "eV": {"r²SCAN+rVV10": 3.56, "HSE06-D3(BJ)": 3.85, "optB88-vdW": 3.51, "rev-vdW-DF2": 3.64}, "agreement": "The slab's 4 methods with dispersion span 0.34 eV, or 10% of r²SCAN+rVV10's value."}, {"quantity": "that top less the same reaction's on the clean face, each from its own reactants apart, in its own cell and at its own best site, which needn't be the same one", "eV": {"r²SCAN+rVV10": 2.93, "HSE06-D3(BJ)": 3.19, "optB88-vdW": 3.04, "rev-vdW-DF2": 3.07}, "agreement": "The slab's 4 methods with dispersion agree on the sign, and span 0.26 eV, or 9% of r²SCAN+rVV10's value."}, {"quantity": "reaction energy with all the products on the surface, from the layer and the gas apart", "eV": {"r²SCAN+rVV10": 2.4, "HSE06-D3(BJ)": 2.7, "optB88-vdW": 2.13, "rev-vdW-DF2": 2.7}, "agreement": "The slab's 4 methods with dispersion agree on the sign, and span 0.57 eV, or 24% of r²SCAN+rVV10's value."}], "states": [{"state": "the reaction's top", "energy_eV": 2.84, "lengths_Å": {"H95–C155": 1.74, "Mo150–O94": 2.42, "O94–H95": 1.5, "Mo150–C155": 2.2}, "height_of_its_Mo_above_the_undisturbed_layer's_highest_heavy_atom_Å": -0.2, "bonded_neighbours_Å": {"O94": "Si72 1.59, Mo150 2.42", "H95": "Mo150 1.72", "Mo150": "H95 1.72, 8 C at 2.19 to 2.37, O94 2.42", "C155": "H165 1.08, C156 1.43, C154 1.43, Mo150 2.20"}, "bader_charges_e": {"O94": -1.45, "H95": 0.13, "Mo150": 1.26, "C155": -0.13}, "gap_eV": {"r²SCAN+rVV10": 2.12, "HSE06-D3(BJ)": 2.94}, "dipole_e_Å": 0.31}, {"state": "the products on the surface", "energy_eV": 2.4, "lengths_Å": {"H95–C155": 1.09, "Mo150–O94": 1.98, "O94–H95": 3.18, "Mo150–C155": 2.64}, "height_of_its_Mo_above_the_undisturbed_layer's_highest_heavy_atom_Å": -0.7, "bonded_neighbours_Å": {"O94": "Si72 1.61, Mo150 1.98", "H95": "C155 1.09", "Mo150": "O94 1.98, 8 C at 2.13 to 2.64", "C155": "H95 1.09, H165 1.10, C156 1.51, C154 1.51, Mo150 2.64"}, "bader_charges_e": {"O94": -1.45, "H95": 0.0, "Mo150": 1.53, "C155": 0.07}, "moments_muB": {"cell": 0.0, "Mo150": 0.23}, "gap_eV": {"r²SCAN+rVV10": 1.03, "HSE06-D3(BJ)": 1.88}, "dipole_e_Å": 0.15}], "positions_Å": {"the reaction's top": "Si72 8.22 6.37 14.88; O94 7.77 5.30 15.97; H95 8.96 4.97 16.82; Mo150 8.16 4.99 18.34; C151 11.03 4.67 22.10; C152 9.99 5.48 21.33; C153 9.55 4.72 20.11; C154 10.27 4.85 18.88; C155 10.03 3.97 17.78; C156 9.02 2.97 17.91; C157 8.26 2.89 19.10; C158 8.54 3.74 20.19; H159 11.90 4.45 21.48; H160 11.37 5.21 22.99; H161 10.62 3.71 22.43; H162 10.42 6.44 21.04; H163 9.13 5.70 21.97; H164 10.99 5.65 18.79; H165 10.67 4.01 16.91; H166 8.79 2.36 17.06; H167 7.43 2.19 19.15; H168 7.92 3.70 21.08; C169 6.02 6.10 22.85; C170 5.66 7.28 21.94; C171 6.57 7.36 20.74; C172 7.85 7.96 20.86; C173 8.71 7.95 19.80; C174 8.37 7.34 18.57; C175 7.02 6.91 18.37; C176 6.17 6.87 19.52; H177 5.94 5.16 22.30; H178 7.04 6.18 23.22; H179 5.35 6.05 23.71; H180 5.73 8.21 22.51; H181 4.63 7.18 21.61; H182 8.13 8.43 21.80; H183 9.68 8.43 19.89; H184 8.98 7.54 17.71; H185 6.59 6.94 17.38; H186 5.15 6.52 19.40"}, "notes_on_the_results": {"doubts": ["Its saddle wasn't followed down to the reactants and the products."]}}], "not_searched": ["No attack on the inhibitor was searched, since none of the usual sorts suits it and this precursor.", "The clean face's reaction Mo(PhEt)₂ → Mo(PhEt)* + PhEt wasn't searched here."], "rates": {"celsius": [150, 250, 350], "gas_pressure_Pa": 10, "log10_collisions_with_a_site_per_second": [4.2, 4.1, 4.1], "the_whole_molecule": {"vibrations": "estimated", "entropy_of_adsorption_J_per_mol_K_at_250_C_and_1_bar": -202, "desorption": {"log10_prefactor_per_second_at_250_C": 18.4, "arrhenius_activation_energy_eV_at_250_C": {"r²SCAN+rVV10": 0.61, "optB88-vdW": 0.86, "HSE06-D3(BJ)": 0.65}, "log10_rate_constant_per_second": {"r²SCAN+rVV10": [11.2, 12.6, "at once"], "rev-vdW-DF2": [12.4, "at once", "at once"], "optB88-vdW": [8.2, 10.1, 11.5], "HSE06-D3(BJ)": [10.7, 12.2, "at once"], "spread": [4.2, null, null]}}, "log10_share_of_sites_taken_if_it_did_not_react": {"r²SCAN+rVV10": [-7.0, -8.5, -9.4], "rev-vdW-DF2": [-8.3, -9.5, -10.3], "optB88-vdW": [-4.0, -6.0, -7.4], "HSE06-D3(BJ)": [-6.6, -8.1, -9.1], "spread": [4.3, 3.5, 2.9]}}, "reactions": [{"equation": "O–H* + Mo(PhEt)₂ → O–Mo(PhEt)(PhEt·H)*", "note": "By r²SCAN+rVV10 at 150 °C its product mostly falls back, so its rate rests on the assumed further step, and would be higher if that is quicker.", "vibrations": "estimated", "over_its_transition_state_from_the_bound_molecule": {"log10_prefactor_per_second_at_250_C": 12.5, "arrhenius_activation_energy_eV_at_250_C": {"r²SCAN+rVV10": 3.46, "rev-vdW-DF2": 3.54, "optB88-vdW": 3.42, "HSE06-D3(BJ)": 3.76}, "log10_rate_constant_per_second": {"r²SCAN+rVV10": [-28.7, -20.9, -15.5], "rev-vdW-DF2": [-29.7, -21.6, -16.1], "optB88-vdW": [-28.2, -20.4, -15.1], "HSE06-D3(BJ)": [-32.2, -23.7, -17.9], "spread": [4.0, 3.3, 2.8]}}, "log10_reverse_rate_constant_per_second": {"r²SCAN+rVV10": [9.6, 10.3, 10.8], "rev-vdW-DF2": [11.0, 11.4, 11.7], "optB88-vdW": [9.9, 10.5, 11.0], "HSE06-D3(BJ)": [10.2, 10.8, 11.2], "spread": [1.4, 1.1, 0.9]}, "log10_rate_of_first_reaching_its_product_per_site_per_second": {"r²SCAN+rVV10": [-35.7, -29.3, -24.9], "rev-vdW-DF2": [-37.9, -31.1, -26.4], "optB88-vdW": [-32.2, -26.5, -22.5], "HSE06-D3(BJ)": [-38.8, -31.8, -27.0], "spread": [6.6, 5.3, 4.5]}, "log10_rate_per_site_per_second": {"r²SCAN+rVV10": [-45.4, -39.6, -35.7], "rev-vdW-DF2": [-48.9, -42.5, -38.2], "optB88-vdW": [-42.1, -37.0, -33.5], "HSE06-D3(BJ)": [-48.9, -42.5, -38.2], "spread": [6.8, 5.5, 4.7]}}]}}, "on_the_layer_with_one_molecule_missing": {"the_layer_alone": {"room_above_the_roomiest_site_Å": 4.3, "gap_eV": {"r²SCAN+rVV10": 5.64, "HSE06-D3(BJ)": 6.53}, "band_edges_from_the_vacuum_eV": {"r²SCAN+rVV10": {"highest_filled": -7.07, "lowest_empty": -1.43}, "HSE06-D3(BJ)": {"highest_filled": -7.71, "lowest_empty": -1.18}}, "dipole_e_Å": -0.1}, "binding": {"value": {"quantity": "adsorption energy of the whole precursor, which is negative where it binds", "eV": {"r²SCAN+rVV10": -0.87, "HSE06-D3(BJ)": -0.94, "optB88-vdW": -1.17, "rev-vdW-DF2": -0.78, "ωB97M-V": -0.99}, "agreement": "The slab's 5 methods with dispersion agree on the sign, and span 0.39 eV, or 45% of r²SCAN+rVV10's value."}, "held_by": "no bond or hydrogen bond, going by distances", "shortest_distances_Å": {"its H to an inhibitor's H": 2.17}, "height_of_its_Mo_above_the_undisturbed_layer's_highest_heavy_atom_Å": 1.2, "bader_charge_of_the_bound_molecule_e": 0.02}, "reactions": [{"sort": "addition of the face's O–H to its PhEt ligand and its Mo", "equation": "O–H* + Mo(PhEt)₂ → O–Mo(PhEt)(PhEt·H)*"}], "not_searched": ["No attack on the inhibitor was searched, since none of the usual sorts suits it and this precursor.", "The clean face's reaction Mo(PhEt)₂ → Mo(PhEt)* + PhEt wasn't searched here."], "rates": {"celsius": [150, 250, 350], "gas_pressure_Pa": 10, "log10_collisions_with_a_site_per_second": [4.2, 4.1, 4.1], "the_whole_molecule": {"vibrations": "estimated", "entropy_of_adsorption_J_per_mol_K_at_250_C_and_1_bar": -202, "desorption": {"log10_prefactor_per_second_at_250_C": 18.4, "arrhenius_activation_energy_eV_at_250_C": {"r²SCAN+rVV10": 0.75, "rev-vdW-DF2": 0.66, "optB88-vdW": 1.06, "HSE06-D3(BJ)": 0.83, "ωB97M-V": 0.88}, "log10_rate_constant_per_second": {"r²SCAN+rVV10": [9.4, 11.2, 12.3], "rev-vdW-DF2": [10.5, 12.1, 13.1], "optB88-vdW": [5.8, 8.3, 9.9], "HSE06-D3(BJ)": [8.6, 10.5, 11.7], "ωB97M-V": [8.0, 10.0, 11.3], "spread": [4.7, 3.8, 3.2]}}, "log10_share_of_sites_taken_if_it_did_not_react": {"r²SCAN+rVV10": [-5.3, -7.1, -8.2], "rev-vdW-DF2": [-6.4, -8.0, -9.0], "optB88-vdW": [-1.7, -4.2, -5.8], "HSE06-D3(BJ)": [-4.4, -6.4, -7.7], "ωB97M-V": [-3.8, -5.9, -7.3], "spread": [4.7, 3.8, 3.2]}}, "reactions": [{"equation": "O–H* + Mo(PhEt)₂ → O–Mo(PhEt)(PhEt·H)*"}]}}, "run_times": ["annealing of the layer with the learned potential PET-MAD and D3(BJ), 2 runs (137 to 149 atoms): 374 to 556 s each on 16 vCPUs (AMD EPYC).", "search for the precursor's poses on the layer with the learned potential PET-MAD and D3(BJ), 2 runs (174 to 186 atoms): 1,630 to 1,662 s each on 16 vCPUs (AMD EPYC).", "search for the precursor's reaction in the layer with the learned potential PET-MAD and D3(BJ), 2 runs (174 to 186 atoms): 3,330 to 4,388 s each on 16 vCPUs (AMD EPYC).", "r²SCAN+rVV10 relaxation of a molecule in the DFT code, with the learned potential PET-MAD choosing the steps, 2 runs (37 atoms): 103 to 442 s each on 16 vCPUs (AMD EPYC).", "r²SCAN+rVV10 single point of a molecule in the DFT code, with a search for lower electronic states (37 atoms): 60 s on 16 vCPUs (AMD EPYC).", "r²SCAN+rVV10 relaxation, with the learned potential PET-MAD choosing the steps, 16 runs (137 to 186 atoms): 31 to 460 s each on 16 vCPUs (AMD EPYC, Intel Xeon).", "anneals by molecular dynamics, and relaxations with a learned potential, and not DFT, 6 runs (174 to 186 atoms): 44 to 195 s each on one shared H100.", "r²SCAN+rVV10 single point, with a search for lower electronic states, 9 runs (137 to 186 atoms): 89 to 476 s each on 16 vCPUs (AMD EPYC).", "r²SCAN+rVV10 search for a saddle in the DFT code, with the learned potential PET-MAD choosing the steps, 4 runs (174 to 186 atoms): 265 to 1,070 s each on 16 vCPUs (AMD EPYC).", "rev-vdW-DF2 single point, with a search for lower electronic states, 2 runs (137 to 149 atoms): 55 to 58 s each on 16 vCPUs (AMD EPYC).", "optB88-vdW single point, with a search for lower electronic states, 2 runs (137 to 149 atoms): 54 to 60 s each on 16 vCPUs (AMD EPYC, Intel Xeon).", "HSE06-D3(BJ) single point, with a search for lower electronic states (149 atoms): 21 s on one H200.", "rev-vdW-DF2 single point of a molecule in the DFT code, with a search for lower electronic states (37 atoms): 53 s on 16 vCPUs (AMD EPYC).", "optB88-vdW single point of a molecule in the DFT code, with a search for lower electronic states (37 atoms): 33 s on 16 vCPUs (AMD EPYC).", "HSE06-D3(BJ) single point of a molecule in the DFT code, with a search for lower electronic states (37 atoms): 13 s on one H200.", "rev-vdW-DF2 single points on 3 structures in the DFT code, with a search for lower electronic states, 2 runs (174 to 186 atoms): 228 to 465 s each on 16 vCPUs (AMD EPYC).", "optB88-vdW single points on 3 structures in the DFT code, with a search for lower electronic states, 2 runs (174 to 186 atoms): 244 to 346 s each on 16 vCPUs (AMD EPYC).", "HSE06-D3(BJ) single points on 3 structures in the DFT code, with a search for lower electronic states, 2 runs (174 to 186 atoms): 53 to 61 s each on one H200.", "HSE06-D3(BJ) single point, with a search for lower electronic states (137 atoms): 19 s on one H100.", "ωB97M-V single point, with a search for lower electronic states (137 atoms): 30 s on one H100.", "ωB97M-V single point of a molecule in the DFT code, with a search for lower electronic states (37 atoms): 24 s on one H200.", "ωB97M-V single points on 3 structures in the DFT code, with a search for lower electronic states (174 atoms): 109 s on one H200."]}